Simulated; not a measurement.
{"material": "amorphous Ge₂₈Sb₁₆Te₂₉Se₂₇", "family": "selector and phase-change alloys", "design": {"base": "Ge", "second": "Sb", "second_percent": 16, "third": "Te", "third_percent": 29, "fourth": "Se", "fourth_percent": 27}, "nominal_atomic_percent": {"Ge": 28.0, "Sb": 16.0, "Se": 27.0, "Te": 29.0}, "method": "One cell of this glass, which learned potentials quenched from the melt and DFT then relaxed. One cell's values scatter about the glass's. The melts were cooled under a load, which was chosen to bring six trial glasses near their measured densities. So fast a quench leaves more disorder than a real glass has, and the composition may really crystallise or unmix. VASP then calculated the cells in r²SCAN+rVV10 at one k-point, without spin. A learned potential proposes how the ions follow a strain or a field, and directions in which it slides are pinned. That can leave one cell's modulus a fifth too high. The moduli are Voigt's averages, an upper bound. Neighbours are counted within 0.4 Å of the sum of their covalent radii but not across four-membered rings, and their means are over the atoms. The mean bond length averages each kind of bond's median. The formation energy is from the elements' crystals and molecules, with no correction. The electrons' responses are plain r²SCAN's. The spectrum is of independent electrons on a finer mesh, with the empty bands raised by HSE06's shift. Tauc's line is fitted where α is 100,000 to 400,000 per cm. The index is at 1550 nm, from that spectrum alone. The index leaves out the defects' absorption, below the Tauc gap or under 0.25 eV in r²SCAN. A nearly gapless cell's index can be a fifth from the others'.", "check_against_measurements": {"summary": "Against measurements on chalcogenide films and glasses, this method's mean error, and its root-mean-square error in a change, were: density 3% low and 4% (32 cases, and 1 with no value); Young's modulus 14% low and 20% (32 cases); index 7% high and 11% (18 cases); dielectric constant κ 4% high and 24% (8 cases, and 2 with no value); Tauc gap 22% low and 29% (27 cases). Over amorphous materials of all sorts, they were 1% high and 2% for 50 bond lengths, and 1% high and 13% for 53 coordination numbers. Between like materials the Tauc gap did no better than predicting no change. There were too few cases to judge dielectric constant κ. No formation energy or thermal conductivity was compared.", "properties": {"density": {"bar": "met", "least_change_taken_as_resolved": "10%"}, "Young's modulus": {"bar": "missed, with an error in a change of 20%, against a bar of 13% and 44% for predicting no change", "least_change_taken_as_resolved": "22%"}, "refractive index": {"bar": "missed, with an error in a change of 11%, against a bar of 3.5% and 22% for predicting no change", "least_change_taken_as_resolved": "13%"}, "mean bond length": {"bar": "missed, with an error in a change of 2.7% among films, against a bar of 2% and 22% for predicting no change", "least_change_taken_as_resolved": "4%"}, "mean coordination number": {"bar": "missed, with an error in a change of 13% (15% among films), against a bar of 10% and 69% for predicting no change", "least_change_taken_as_resolved": "17%"}}, "failed": {"Tauc gap, between like materials": "an error in a change of 29%, against a bar of 9% and 24% for predicting no change"}}, "atoms_in_the_cell": {"Ge": 28, "Sb": 16, "Se": 27, "Te": 29}, "density_g_per_cm3": 5.282, "youngs_modulus_gpa": 19.711, "mean_coordination": 2.82, "mean_bond_length_angstrom": 2.665, "formation_energy_ev_per_atom": -0.046, "bulk_modulus_gpa": 17.172, "shear_modulus_gpa": 7.531, "failures": [], "structure_from_the_learned_potential": {"cubic_cell_side_angstrom": 14.473, "positions_angstrom": {"Ge": [[10.78, 7.191, 6.622], [2.652, 6.515, 5.413], [5.684, 3.796, 1.283], [12.948, 5.931, 5.842], [4.15, 3.128, 12.303], [1.422, 4.841, 12.572], [3.399, 3.697, 4.024], [0.332, 13.654, 4.468], [11.117, 2.823, 8.596], [8.101, 10.861, 6.751], [4.016, 6.765, 11.308], [0.358, 8.621, 1.169], [9.242, 5.213, 6.897], [13.065, 3.641, 14.093], [9.806, 10.149, 4.817], [3.861, 12.913, 3.337], [0.32, 7.514, 5.371], [3.245, 9.923, 6.261], [4.243, 12.801, 7.442], [3.732, 0.835, 2.456], [7.912, 11.67, 13.418], [7.075, 11.974, 1.323], [0.858, 9.327, 11.898], [0.293, 3.054, 6.865], [1.716, 13.138, 7.361], [11.088, 10.218, 8.689], [9.133, 8.642, 11.671], [9.848, 0.347, 12.737]], "Sb": [[0.422, 9.654, 3.69], [11.01, 8.848, 1.066], [7.523, 6.176, 13.857], [5.68, 0.228, 9.929], [10.687, 13.528, 8.42], [9.023, 1.156, 9.36], [13.137, 13.678, 1.066], [4.097, 13.405, 13.286], [9.489, 3.03, 13.094], [6.696, 7.711, 5.243], [8.952, 1.043, 2.368], [6.108, 8.468, 0.475], [8.105, 1.564, 6.64], [1.135, 6.76, 8.897], [6.294, 4.612, 9.288], [13.614, 1.1, 11.014]], "Se": [[7.391, 13.486, 3.133], [9.035, 11.314, 9.189], [14.469, 6.278, 0.976], [13.17, 9.689, 14.282], [11.679, 10.238, 6.386], [10.889, 3.165, 0.765], [6.268, 6.879, 10.613], [7.845, 13.61, 12.033], [4.265, 7.684, 6.796], [13.581, 5.09, 8.071], [5.062, 12.109, 9.542], [10.017, 10.62, 13.096], [3.558, 5.933, 3.251], [3.063, 4.682, 10.474], [8.874, 4.834, 9.273], [7.783, 8.472, 7.448], [9.951, 6.808, 13.235], [3.627, 1.156, 0.093], [1.72, 0.587, 5.847], [0.178, 11.855, 6.059], [6.446, 2.966, 11.333], [4.671, 11.877, 1.194], [5.43, 2.45, 3.472], [1.848, 2.319, 2.888], [3.01, 9.452, 3.822], [0.381, 8.765, 7.414], [7.708, 9.809, 2.085]], "Te": [[5.982, 10.134, 12.59], [11.28, 8.043, 10.029], [11.785, 13.475, 11.601], [13.056, 1.0, 8.06], [0.919, 12.803, 9.871], [11.512, 10.973, 2.958], [3.101, 0.888, 11.034], [4.953, 0.85, 7.245], [9.667, 7.532, 4.194], [9.431, 13.692, 5.836], [12.093, 3.503, 11.466], [1.585, 12.096, 13.353], [13.361, 10.745, 9.976], [5.585, 11.431, 5.635], [12.676, 0.385, 3.59], [2.488, 9.256, 14.135], [7.609, 5.457, 2.112], [3.018, 8.925, 10.267], [3.05, 4.134, 6.579], [13.749, 3.849, 4.479], [6.871, 4.962, 5.787], [14.312, 6.779, 11.529], [10.436, 3.072, 5.873], [12.306, 6.601, 2.402], [14.389, 1.283, 14.118], [3.423, 6.33, 13.856], [1.354, 12.731, 2.251], [10.209, 13.673, 0.634], [7.225, 1.785, 0.252]]}}, "structure_relaxed_by_dft": {"cubic_cell_side_angstrom": 14.558, "positions_angstrom": {"Ge": [[10.922, 7.206, 6.753], [2.64, 6.583, 5.336], [5.698, 3.894, 1.429], [13.035, 6.015, 5.827], [4.362, 2.937, 12.418], [1.514, 4.777, 12.726], [3.447, 3.681, 3.987], [0.27, 13.846, 4.385], [11.075, 2.962, 8.453], [8.057, 11.014, 7.055], [4.059, 6.661, 11.405], [0.322, 8.766, 1.205], [9.3, 5.247, 6.791], [12.878, 3.792, 14.025], [9.876, 10.342, 5.099], [3.591, 12.236, 3.586], [0.31, 7.633, 5.36], [3.122, 10.016, 6.48], [4.328, 12.975, 7.332], [3.722, 0.586, 2.706], [7.875, 11.717, 13.591], [7.045, 12.001, 1.419], [0.847, 9.288, 11.971], [0.344, 3.183, 6.934], [1.8, 13.216, 7.214], [11.26, 10.237, 8.861], [9.22, 8.748, 11.854], [9.82, 0.301, 12.858]], "Sb": [[0.185, 9.848, 3.71], [11.055, 8.976, 1.134], [7.737, 6.183, 14.048], [5.954, 0.125, 9.88], [10.93, 13.553, 8.373], [9.116, 1.086, 9.15], [13.281, 13.897, 0.869], [4.176, 13.391, 13.486], [9.369, 3.02, 13.144], [6.828, 7.932, 5.363], [8.833, 1.082, 2.295], [6.229, 8.428, 0.593], [8.235, 1.345, 6.362], [1.275, 6.775, 8.909], [6.319, 4.554, 9.23], [13.611, 1.161, 10.973]], "Se": [[7.286, 13.625, 3.139], [9.25, 11.41, 9.36], [0.023, 6.405, 1.093], [13.184, 9.742, 14.366], [11.842, 10.257, 6.557], [10.79, 3.224, 0.732], [6.3, 6.75, 10.653], [7.778, 13.66, 12.196], [4.172, 7.774, 6.815], [13.705, 5.238, 8.098], [5.181, 12.101, 9.337], [10.032, 10.783, 13.249], [3.637, 5.932, 3.221], [3.102, 4.519, 10.653], [8.907, 4.793, 9.175], [7.776, 8.605, 7.656], [10.139, 6.952, 13.441], [3.521, 0.921, 0.284], [1.744, 0.636, 5.777], [0.06, 12.072, 6.027], [6.577, 2.761, 11.192], [4.652, 11.679, 1.369], [5.506, 2.466, 3.554], [1.935, 2.385, 2.765], [2.846, 9.681, 3.963], [0.561, 8.851, 7.438], [7.852, 9.834, 2.12]], "Te": [[6.046, 10.072, 12.735], [11.41, 8.12, 10.305], [11.82, 13.606, 11.661], [13.054, 1.125, 8.036], [0.921, 13.049, 9.709], [11.523, 11.088, 3.123], [3.359, 0.669, 11.221], [4.9, 0.993, 7.36], [9.712, 7.705, 4.375], [9.822, 13.68, 5.744], [11.936, 3.451, 11.367], [1.641, 12.035, 13.384], [13.608, 10.89, 10.019], [5.547, 11.549, 5.483], [12.776, 0.525, 3.412], [2.488, 9.375, 14.231], [7.743, 5.481, 2.231], [3.077, 8.892, 10.418], [3.059, 4.259, 6.537], [13.928, 3.942, 4.513], [6.858, 5.159, 5.853], [14.497, 6.683, 11.544], [10.391, 3.105, 5.65], [12.386, 6.718, 2.456], [14.468, 1.575, 14.141], [3.495, 6.334, 13.947], [1.168, 12.812, 2.177], [10.175, 13.781, 0.706], [7.114, 1.845, 0.192]]}}, "run_times": ["melt and quench on a learned NEP in LAMMPS, and an anneal on PET-MAD-S 1.6, 6 runs (100 atoms): 1,199 to 1,270 s each on 4 vCPUs (AMD EPYC).", "r²SCAN+rVV10 relaxation in VASP, 6 runs (100 atoms): 314 to 1,078 s each on 16 vCPUs (AMD EPYC, Intel Xeon).", "r²SCAN response to a field in VASP, with no result: 4,849 s on 16 vCPUs (AMD EPYC).", "r²SCAN+rVV10 elastic constants in VASP, 6 runs (100 atoms): 660 to 1,376 s each on 16 vCPUs (AMD EPYC, Intel Xeon).", "HSE06 levels in VASP, 4 runs (100 atoms): 182 to 244 s each on 16 vCPUs (AMD EPYC, Intel Xeon).", "r²SCAN optical spectrum in VASP, 4 runs (100 atoms): 406 to 641 s each on 16 vCPUs (AMD EPYC, Intel Xeon).", "r²SCAN response to a field in VASP, 3 runs (100 atoms): 1,670 to 3,053 s each on 16 vCPUs (AMD EPYC, Intel Xeon).", "r²SCAN+rVV10 force constants in VASP, 3 runs (100 atoms): 435 to 789 s each on 16 vCPUs (AMD EPYC, Intel Xeon)."]}